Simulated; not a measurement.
{"formula": "Nd4Si2O7Se3", "space_group": "I4_1/amd", "property": "lattice thermal conductivity", "of": {"temperature_K": 600}, "method": {"name": "the phonons' Boltzmann equation with three-phonon, four-phonon and isotope scattering, and wave-like tunnelling between branches, on forces from r²SCAN", "program": "Our DFT code, phono3py 4.13 and FourPhonon 1.3, with our own scripts for the force constants", "known_error": "In our test of r²SCAN near 300 K on 7 crystals with such strongly damped phonons, it was typically a factor of 1.4 from the measured value, and mostly too low."}, "notes": ["The crystal is taken as perfectly ordered, and any mixing of its elements on one kind of site, as in a solid solution, would usually lower the conductivity, and greatly if their masses differ widely.", "The conductivity is a mean over directions, for the perfect lattice as it is at 0 K, whether or not that survives to this temperature.", "The force constants were fitted to the forces in 22 randomly displaced supercells, with Born charges found by perturbation theory in our DFT code with r²SCAN.", "The strongest bonds set the cubic forces' share, which says little of a loosely held atom.", "The carriers' medians are weighted by the heat that each mode carries, and that of the free path needn't be the product of the other two. These medians follow whichever modes still carry the heat, so more scattering can raise them.", "Branches are counted from the lowest at each wavevector.", "The phonons' mesh has 150 wavevectors, and a listed mode's share of the heat is that of all its equivalent wavevectors together. The modes nearest Γ also stand for the longer waves that the mesh misses, so their shares, and those of the lowest frequencies, depend on the mesh. The four-phonon rates are sampled at random, so the lifetime and share of a mode that is scattered mostly that way can be far off.", "Tunnelling between branches is in the conductivity, and is left out of the shares of the heat and of the medians.", "The 4f levels of Nd, which scatter phonons and hold heat in a real crystal, are left out.", "An element's sites are numbered in the order in which the structure lists them.", "Wavevectors q are in the reciprocal axes of the conventional cell.", "Our tests of these vibrations against measurement had no crystal with a partly filled 4f shell in the core.", "The remaining notes are on the crystal's structure and ground state.", "Nd is calculated as trivalent, with its 4f electrons held in the core, so their moment and levels are left out. Its PAW file is pslibrary's, regenerated with an added f projector that was set by agreement with VASP.", "The gap in r²SCAN is usually too narrow, but the 4f levels that are left out, above all Pr's and Tb's, can really lie inside a wide gap, and make the real one narrower still."], "caution": "Some of these results are doubtful; see the notes after them.", "structure": {"origin_choice": 2, "cell": {"a": 12.124, "c": 14.471}, "sites": [["Nd", "16g", 0.1723, 0.4223, 0.875], ["Nd", "16h", 0, 0.0098, 0.334], ["Si", "16h", 0, 0.1258, 0.0938], ["O", "8e", 0, 0.25, 0.1393], ["O", "16h", 0, 0.0242, 0.1695], ["O", "32i", 0.1177, 0.1093, 0.0412], ["Se", "4a", 0, 0.75, 0.125], ["Se", "4b", 0, 0.25, 0.375], ["Se", "16f", 0.3535, 0, 0]], "relaxed_in": "r²SCAN", "starting_structure": "a calculated one from the Materials Project"}, "values": {"conductivity_W_per_m_K": 0.86, "conductivity_by_axis_W_per_m_K": {"a": 0.94, "b": 0.94, "c": 0.7}, "isotopically_pure_conductivity_W_per_m_K": 0.86, "conductivity_in_100_nm_grains_W_per_m_K": 0.82, "conductivity_by_axis_within_one_100_nm_grain_W_per_m_K": {"a": 0.89, "b": 0.89, "c": 0.67}, "frequency_below_which_heat_is_carried_in_100_nm_grains_cm-1": {"50%": 54, "90%": 256}, "percent_of_heat_by_the_lowest_three_branches_in_100_nm_grains": 32, "lattice_thermal_diffusivity_mm2_per_s": 0.37, "isochoric_heat_capacity_MJ_per_m3_K": 2.3, "heat_carriers": {"median_free_path_nm": 4.2, "median_speed_km_per_s": 2.3, "median_lifetime_ps": 2.1, "percent_of_heat_capacity_that_carries_half_the_heat": 0.5}, "frequency_below_which_heat_is_carried_cm-1": {"50%": 52, "90%": 206}, "percent_of_heat_by_frequency_cm-1": {"0 to 50": 43, "50 to 100": 32, "100 to 150": 11, "150 to 200": 4, "200 to 250": 1, "250 to 300": 1, "300 to 350": 1, "350 to 400": 1, "400 to 450": 2, "over 450": 5}, "percent_of_heat_by_branch": {"1": 14, "2": 17, "3": 4, "4": 8, "5": 5, "6": 13, "7 to 192": 39}, "modes_that_carry_the_most_heat": [{"branch": 6, "at": "q = (1/5, 0, 1/3)", "equivalent_wavevectors": 8, "frequency_cm-1": 52, "speed_km_per_s": 4.6, "lifetime_ps": 4.2, "percent_of_heat": 8.1}, {"branch": 2, "at": "q = (1/5, 0, 0)", "equivalent_wavevectors": 4, "frequency_cm-1": 17, "speed_km_per_s": 3.1, "lifetime_ps": 18, "percent_of_heat": 6.7}, {"branch": 4, "at": "q = (1/5, 1/5, 0)", "equivalent_wavevectors": 4, "frequency_cm-1": 42, "speed_km_per_s": 5.1, "lifetime_ps": 6.0, "percent_of_heat": 5.7}, {"branch": 2, "at": "q = (1/5, 1/5, 0)", "equivalent_wavevectors": 4, "frequency_cm-1": 25, "speed_km_per_s": 3.0, "lifetime_ps": 12, "percent_of_heat": 3.9}, {"branch": 6, "at": "q = (1/5, 1/5, 1/3)", "equivalent_wavevectors": 8, "frequency_cm-1": 57, "speed_km_per_s": 3.8, "lifetime_ps": 3.1, "percent_of_heat": 3.5}, {"branch": 5, "at": "q = (0, 0, 1/3)", "equivalent_wavevectors": 2, "frequency_cm-1": 43, "speed_km_per_s": 5.3, "lifetime_ps": 3.4, "percent_of_heat": 2.9}, {"branch": 1, "at": "q = (1/5, 0, 0)", "equivalent_wavevectors": 4, "frequency_cm-1": 14, "speed_km_per_s": 2.6, "lifetime_ps": 11, "percent_of_heat": 2.9}, {"branch": 1, "at": "q = (1/5, 1/5, 1/3)", "equivalent_wavevectors": 8, "frequency_cm-1": 31, "speed_km_per_s": 2.7, "lifetime_ps": 4.3, "percent_of_heat": 2.5}], "heat_capacity_weighted_anharmonic_linewidth_percent_of_frequency": 5.3, "cubic_forces_at_classical_thermal_displacements_percent_of_harmonic": 20, "four_phonon_percent_of_heat_carrying_phonons_scattering": 27, "tunnelling_percent_of_conductivity": 55}, "ground_state": {"method": "r²SCAN", "program": "our DFT code", "energy_above_hull_meV_per_atom": 0, "magnetic_order_without_4f_moments": "none"}, "notes_on_the_results": {"notes": ["The conductivity would be 37% higher without four-phonon scattering, and 2% higher in the relaxation-time approximation.", "Our own correction for the longest sound waves, which phono3py's mesh samples poorly, gives 6% of the conductivity.", "The grains' walls are taken to scatter every phonon. The conductivity in grains includes 0.48 W/(m K) of tunnelling, which was calculated again with the walls' scattering added to the modes' widths. The values by axis within one grain include tunnelling.", "Tunnelling isn't calculated again for the mean values without four-phonon scattering and with one isotope of each element, but is held at 0.48 W/(m K).", "By the fitted force constants, the lowest optical mode at Γ is 31 cm⁻¹, moving the atoms mostly perpendicular to c, with 56% of its kinetic energy on Nd (47% on Nd2), 28% on Se (16% on Se3) and 16% on O; and the lowest mode of the waves that double the cell, at the zone-boundary point q = (0, 0, 1), is 26 cm⁻¹, moving the atoms mostly perpendicular to c, with 55% of its kinetic energy on Nd (46% on Nd2), 30% on Se (18% on Se3 and 11% on Se2) and 14% on O. Under 40 cm⁻¹ the fit can be off by tens of cm⁻¹, and can hide a weak instability. A mode can be low because its atoms are heavy, so these shares needn't show which atom is held most loosely.", "At 600 K its phonons are strongly damped. Heat then also shifts their frequencies, which is left out, and can change the value by a third or more.", "A separate calculation of its harmonic spectrum, by frozen waves, found no imaginary mode at its own wavevectors."]}, "run_times": {"this_property": ["Drawing of randomly displaced supercells: 4 s on 4 vCPUs (Intel Xeon).", "Our DFT code, r²SCAN single point, 26 runs: from 41 s (256 atoms, 1 k-point) to 5.6 min (320 atoms, 2 k-points) on 16 vCPUs, summing to 52 min.", "Our DFT code, r²SCAN DFPT permittivity and Born charges with their ground state (64 atoms, 16 k-points, 144-point k-mesh for the field's response in a reduced basis): 34 min on 32 vCPUs (Intel Xeon).", "phono3py and FourPhonon, phonon Boltzmann transport with three-phonon scattering and randomly sampled four-phonon processes, after a fit of force constants to given forces (64 atoms, 150 three-phonon q-points): 18 min on 16 vCPUs (AMD EPYC).", "Together these used 37 vCPU-hours."]}}